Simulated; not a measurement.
{"formula": "Ru5InSi4", "space_group": "P4/mmm", "property": "electric field gradients and quadrupole couplings", "method": {"name": "r²SCAN", "program": "dft", "known_error": "In our tests on 74 crystals, 83 quadrupole couplings of various elements lay typically 10% from the measured ones, and within 25% four times in five, though small ones can be far off."}, "notes": ["The gradients are for atoms at rest. Vzz is the tensor's principal value of largest size. A coupling is the size of eQVzz/h, for the isotope's tabulated quadrupole moment Q (Stone, IAEA, INDC(NDS)-0833, 2021). A site's number counts its element's sites in the structure's order.", "Spin–orbit coupling is left out, which can move the gradients at and beside In. In our tests it moved some heavy elements' by next to nothing, and Bi's in Bi₂Se₃ by over half."], "values": {"sites": {"Ru1": {"Vzz_1e21_V_per_m2": -2.34, "asymmetry": 0.0, "isotope": "101Ru", "quadrupole_coupling_size_MHz": 26.1, "highest_NQR_line_MHz": 7.82}, "Ru2": {"Vzz_1e21_V_per_m2": -1.59, "asymmetry": 0.0, "isotope": "101Ru", "quadrupole_coupling_size_MHz": 17.7, "highest_NQR_line_MHz": 5.32}, "Ru3": {"Vzz_1e21_V_per_m2": 5.61, "asymmetry": 0.0, "isotope": "101Ru", "quadrupole_coupling_size_MHz": 62.4, "highest_NQR_line_MHz": 18.7}, "In": {"Vzz_1e21_V_per_m2": -2.45, "asymmetry": 0.0, "Vzz_axis": "along c", "isotope": "115In", "quadrupole_coupling_size_MHz": 45.8, "highest_NQR_line_MHz": 7.63}, "Si1": {"Vzz_1e21_V_per_m2": 0.15, "asymmetry": 0.0}, "Si2": {"Vzz_1e21_V_per_m2": -0.06, "asymmetry": 0.0}}}, "structure": {"cell": {"a": 2.927, "c": 15.39}, "sites": [["Ru", "1a", 0, 0, 0], ["Ru", "2g", 0, 0, 0.1867], ["Ru", "2g", 0, 0, 0.3716], ["In", "1d", 0.5, 0.5, 0.5], ["Si", "2h", 0.5, 0.5, 0.0956], ["Si", "2h", 0.5, 0.5, 0.2881]], "relaxed_in": "r²SCAN", "starting_structure": "a calculated one from the Alexandria database"}, "ground_state": {"method": "r²SCAN", "program": "dft", "energy_above_hull_meV_per_atom": 5, "magnetic_order": "none"}, "notes_on_the_results": {"notes": ["By Löwdin's projections, In's p orbital along the axis of Vzz holds 0.75 electrons, and the two across it 0.72 each on average. These counts move charge from anions to cations, so they compare only between sites with like neighbours, and to about 0.03 electron. In our tests an imbalance of under 0.2 electron followed the gradient poorly.", "At Ru1, Ru2, Ru3, Si1 and Si2, a coarser mesh of k-points may change the gradient by up to a quarter, or by 0.04 × 10²¹ V/m² where it is small."]}, "run_times": {"this_property": ["r²SCAN single point with electric field gradients (10 atoms, 3,136 k-points): 17 s on 16 vCPUs (AMD EPYC).", "r²SCAN single point with electric field gradients (10 atoms, 1,350 k-points): 24 s on 4 vCPUs (AMD EPYC).", "r²SCAN single point (10 atoms, 676 k-points): 18 s on 4 vCPUs (AMD EPYC).", "Together these used 7.3 vCPU-minutes."]}}